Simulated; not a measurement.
{"formula": "Ca5(BO3)3F", "space_group": "Cm", "property": "relaxed structure and ground state", "method": {"name": "r²SCANh", "program": "dft", "in_general": "The crystal is relaxed with density functional theory in a plane-wave PAW code, using r²SCANh, a hybrid of r²SCAN with a tenth of exact exchange, with spin. DFT starts from a learned potential's guess (PET-MAD or PET-OMat) where that lies near the starting structure, and from the starting structure too where the guess goes far. A few collinear magnetic orders are tried wherever a moment survives, and the relaxation keeps the starting symmetry unless such an order lowers it. All this is at 0 K, for perfectly ordered crystals, without zero-point energy, spin–orbit coupling, a Hubbard U or long-range dispersion forces. Here r²SCAN relaxes each crystal first and searches its magnetic orders. r²SCANh then relaxes it again on a coarser k-mesh, and its energy is corrected to the usual mesh by the change that r²SCAN shows between the two. That leaves an error of about 2 meV per atom in an insulator, and up to 20 in a metal. Where both functionals give a crystal no moments and a gap of over 0.15 eV, and r²SCAN shows that the coarser mesh displaces its structure, that is corrected in the same way."}, "values": {"volume_Å3_per_atom": 12.51, "density_g_per_cm3": 2.92, "formation_energy_eV_per_atom": -3.25, "band_gap_eV": 5.78, "least_direct_gap_eV": 5.78, "magnetic_order": "none"}, "structure": {"cell": {"a": 8.111, "b": 16.02, "c": 3.529, "beta": 100.77}, "sites": [["Ca", "2a", 0, 0, 0], ["Ca", "4b", 0.112, 0.3823, 0.2928], ["Ca", "4b", 0.2351, 0.1782, 0.6357], ["B", "2a", 0.3543, 0, 0.6753], ["B", "4b", 0.4191, 0.304, 0.049], ["O", "2a", 0.1825, 0, 0.587], ["O", "4b", 0.0566, 0.1453, 0.0601], ["O", "4b", 0.264, 0.3271, 0.8471], ["O", "4b", 0.4318, 0.2282, 0.2354], ["O", "4b", 0.4413, 0.0741, 0.7207], ["F", "2a", 0.795, 0, 0.3922]], "relaxed_in": "r²SCANh", "starting_structure": "a measured one from the Crystallography Open Database", "before_relaxation": {"space_group": "Cm", "cell": {"a": 8.129, "b": 16.051, "c": 3.539, "beta": 100.94}, "sites": [["Ca", "2a", 0, 0, 0], ["Ca", "4b", 0.1125, 0.3825, 0.2958], ["Ca", "4b", 0.2343, 0.1782, 0.6337], ["B", "2a", 0.3556, 0, 0.674], ["B", "4b", 0.42, 0.3043, 0.047], ["O", "2a", 0.1826, 0, 0.581], ["O", "4b", 0.0566, 0.1439, 0.055], ["O", "4b", 0.263, 0.3278, 0.843], ["O", "4b", 0.4359, 0.2293, 0.235], ["O", "4b", 0.444, 0.0737, 0.722], ["F", "2a", 0.7952, 0, 0.388]]}}, "measured": ["Measured at an unlisted temperature: a = 8.129 Å, b = 16.051 Å, c = 3.539 Å and β = 100.94° (Acta Crystallographica C 45, 1861, 1989; COD 2018872). The relaxed volume is 0.6% smaller. In the measured cell, the relaxed fractional coordinates put every atom within 0.04 Å of its measured place."], "notes_on_the_results": {"notes": ["Relaxed Ca₅(BO₃)₃F: space group Cm, 18 atoms in the primitive cell, 12.51 Å³ per atom, 2.92 g/cm³", "Neighbours: Ca1 has 4 O (1 at 2.26, 1 at 2.31 and 2 at 2.37 Å) and 2 F at 2.35 and 2.46 Å [CaO₄F₂ octahedron, angles 81 to 101°]. Ca2 has 5 O at 2.28 to 2.35 Å and 1 F at 2.38 Å [CaO₅F octahedron, angles 80 to 99°]. Ca3 has 8 O (6 at 2.32 to 2.53 and 2 at 2.89 to 3.00 Å). B1 and B2 have 3 O at 1.37 to 1.38 Å. O1 has 1 B at 1.37 Å and 4 Ca (1 at 2.26, 1 at 2.31 and 2 at 2.89 Å). O2, O3 and O5 have 1 B at 1.37 to 1.38 Å and 3 Ca at 2.29 to 2.50 Å. O4 has 1 B at 1.38 Å and 4 Ca (3 at 2.28 to 2.53 and 1 at 3.00 Å). F has 4 Ca (1 at 2.35, 2 at 2.38 and 1 at 2.46 Å). The shortest Ca–B distance is 2.76 Å and Ca–Ca 3.53 Å.", "Formation energy: −3.250 eV per atom, from fcc Ca (space group Fm-3m), α-rhombohedral B (space group R-3m), O₂ molecules and F₂ molecules.", "Magnetism: no moments.", "r²SCAN had relaxed the crystal to 12.56 Å³ per atom.", "Band gap (r²SCANh): 5.78 eV, direct, at Γ. On this structure r²SCAN's gap is 4.91 eV, and direct."]}, "run_times": {"this_calculation": ["r²SCAN single point, 2 runs (18 atoms): 6 s (15 k-points) and 28 s (48 k-points, spin-polarised) on 4 vCPUs (AMD EPYC).", "r²SCAN single point, 2 runs (18 atoms, 192 k-points): 8 to 14 s each on 16 vCPUs.", "r²SCAN relaxation (18 atoms, 48 k-points, 5 steps): 12 s on 16 vCPUs (Intel Xeon).", "r²SCANh relaxation (18 atoms, 15 k-points, 4 steps): 25 s on 16 vCPUs (Intel Xeon).", "r²SCAN single point with band energies (18 atoms, 48 k-points, bands at 94 k-points): 15 s on 16 vCPUs (Intel Xeon).", "r²SCAN single point with band energies (18 atoms, 48 k-points, bands at 15 k-points): 17 s on 4 vCPUs (AMD EPYC).", "r²SCANh single point with band energies (18 atoms, 24 k-points, bands at 1 k-point): 15 s on 16 vCPUs (AMD EPYC).", "Together these used 27 vCPU-minutes."]}}